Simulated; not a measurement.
{"capacitor": "A film of wurtzite Al₀.₆₇Sc₀.₃₃N (0001), 8 cation planes thick, at the polar bulk's lattice, on Pt(111) and under Al(111)", "model": "It's a periodic stack at 0 K, which starts as one domain with abrupt, coherent interfaces, though the search may move their outermost anions. The two electrodes' slabs touch across the cell's boundary, which shorts the capacitor. The cell's area is 27.6 Å², each plane has 3 of the film's cations, and the electrodes are strained onto it. The alloy is one ordered arrangement, with the same composition in every layer, and its rarer cations in zigzag chains of neighbours across the film, so its gap can differ from a random alloy's. Unless a change is named, the film starts stoichiometric, in whole bilayers. Polarisation is counted from the flat, layered form's, so it points to the metal-polar face.", "method": "Plane-wave PAW DFT in VASP 6.6.1 at 520 eV, with 6 irreducible k-points, Gaussian smearing of 0.15 eV and no spin. For each face the learned potential PET-MAD proposed structures, from a basin-hopping search of the registry and the outermost atoms' places, at one orientation of the electrode. Where it found several low ones, they were ranked by three DFT steps each, in a film of 6 cation planes whose middle was held as in the bulk. PET-MAD alone chose the two electrodes' registry on each other. The whole stack's atoms and its third cell vector were then relaxed in r²SCAN+rVV10, with PET-MAD proposing the steps. Every other method is a single point on that structure. A barrier is the distance from the Fermi level to the film's band edge, extrapolated to its outermost cations along the straight line of the electrostatic potential at its middle's atoms, whose slope is the field. In a polar (001) fluorite that line is fitted with a tail from each face, which falls to 31% a plane, so its field is the one that the middle would have without the faces' distortions. r²SCAN+rVV10's edges are those of a crystal that repeats the film's middle, on a Γ-centred mesh and without spin–orbit coupling. Each other method's edges are those, moved by its difference from r²SCAN+rVV10 in the bulk. r²SCAN+rVV10, PBEsol, LDA and RPBE, whose gaps are too small, are each self-consistent in the whole stack, as is TASK, whose gap is wider. The values with HSE06's edges keep r²SCAN+rVV10's potential and Fermi level in the stack. The polarisation is the Berry phase of the crystal that repeats the middle, and the displacement field adds the electrons' response to the film's field, by PBEsol's optical permittivity. A layer's offset is null where it lacks a fifth or more of the bulk's anions. A contact is a pair within 1.2 times the sum of its covalent radii, and isn't a bond where anions lie between two metals.", "known_errors": "These ideal interfaces miss our marks against measured ones, which are rough, oxidised and full of defects. Our 52 barriers with HSE06's edges are a mean of 0.6 eV (28%) off, counting three that we couldn't calculate as wholly wrong, and their changes between electrodes 0.47 eV (94%), with 71% of signs right. In GaN the Fermi level always came out too near the valence band, by up to 1.2 eV. In our own tests, HSE06 in the whole stack differed from its edges alone by a mean of 0.15 eV, and by up to 0.7 (25%). An electrode twice as thick moved two stacks' barriers by up to 0.07 eV (3%), and Quantum ESPRESSO matched VASP's PBEsol barriers to a mean of 0.01 eV (under 1%). The barriers' changes on switching also miss our mark. Eight are a mean of 0.7 eV (130%) from measured ones, which is worse than guessing no change. SrRuO₃'s screening length on BaTiO₃ is 2.1 and 3.4 times two measured ones. An electrode twice as thick moved two stacks' changes by 0.05 eV (14 and 10%). The four built-in voltages that we checked against measurements were a mean of 1.3 V (about 190%) off, and two had the wrong sign. These energies have no measured values to be checked against. Faces of nearly the same energy can have very different barriers, and the search can miss a lower one. Between HfO₂, Hf₀.₅Zr₀.₅O₂ and ZrO₂ on one electrode, beyond the usual shift between those films, 30% of the barriers differed by over 0.25 eV (14% of their mean), and the worst by 2.5 eV, which can reverse the change on switching. So such a difference may come from the face that was found, and not from the film or electrode.", "numerical_checks": {"polarised_upwards": "The relaxation took 5 DFT points, and left a largest force of 0.016 eV/Å. A single point with spin kept some moments, but changed the energy by under 0.005 eV a cell, which is too little to tell whether the stack is magnetic. A finer k-mesh moves PBEsol's barriers by up to 0.011 eV (0.4% of its gap), and the voltage across the film from -0.686 to -0.668 V (by 3%).", "polarised_downwards": "The relaxation took 4 DFT points, and left a largest force of 0.026 eV/Å. A single point with spin ended with moments of up to 0.36 µB, on Pt, and an energy 0.029 eV a cell lower. A finer k-mesh moves PBEsol's barriers by up to 0.018 eV (0.6% of its gap), and the voltage across the film from -1.100 to -1.078 V (by 2%). Spin moves r²SCAN+rVV10's barriers by up to 0.003 eV (0.1% of its gap), and the voltage across the film from -1.188 to -1.184 V (by 0%)."}, "the_film's_bulk": {"lattice": "stress-free", "atoms_in_its_cell": 12, "that_cell's_r²SCAN+rVV10_edges_A": [5.636, 5.657, 4.96], "angles_deg": [90.0, 90.0, 119.9], "gaps_eV": {"r²SCAN+rVV10": 3.28, "PBEsol": 2.8, "LDA": 2.75, "RPBE": 2.94, "TASK": 3.93, "HSE06": 4.2}, "the_polar_phase's_r²SCAN+rVV10_polarisation_across_the_film_uC_per_cm2": 106.3, "its_PBEsol_optical_permittivity": 5.7}, "the_bottom_electrode": {"crystal": "fcc Pt", "face": "Pt(111)", "r²SCAN+rVV10_bulk_a_b_c_A": [3.935, 3.935, 3.935], "principal_strains_to_fit_the_film_percent": [1.8, 1.3], "atomic_planes": 5, "atoms_in_its_first_plane": {"Pt": 4}}, "the_top_electrode": {"crystal": "fcc Al", "face": "Al(111)", "r²SCAN+rVV10_bulk_a_b_c_A": [3.984, 3.984, 3.984], "principal_strains_to_fit_the_film_percent": [0.5, 0.0], "atomic_planes": 5, "atoms_in_its_first_plane": {"Al": 4}}, "on_switching": {"about": "Each polarity has its own lowest interfaces, so these include any change in their bonding or registry, which a real electrode may not follow. The effective screening length is ε₀ times the barrier's change over the displacement field's, and is negative where that bonding outweighs the imperfect screening.", "the_bottom_electrode": {"electron_barrier_with_the_polarisation_pointing_away_less_towards_it_eV": {"r²SCAN+rVV10": -0.53, "PBEsol": -0.5, "LDA": -0.49, "RPBE": -0.51, "TASK": -0.54, "the_methods_agree_in_sign": "yes", "PBEsol_on_a_finer_k-mesh": -0.51, "r²SCAN+rVV10_with_spin": -0.52}, "r²SCAN+rVV10_effective_screening_length_A": -0.022}, "the_top_electrode": {"electron_barrier_with_the_polarisation_pointing_away_less_towards_it_eV": {"r²SCAN+rVV10": 0.05, "PBEsol": 0.09, "LDA": 0.11, "RPBE": 0.08, "TASK": -0.01, "the_methods_agree_in_sign": "too close to tell", "PBEsol_on_a_finer_k-mesh": 0.1, "r²SCAN+rVV10_with_spin": 0.05}, "r²SCAN+rVV10_effective_screening_length_A": 0.002}, "built-in_voltage_as_the_top's_electron_barrier_less_the_bottom's_interpolated_to_no_displacement_field_V": {"r²SCAN+rVV10": -0.93, "PBEsol": -0.88, "LDA": -0.89, "RPBE": -0.85, "TASK": -1.05, "the_methods_agree_in_sign": "yes"}, "mean_of_the_two_electron_barriers_upwards_less_downwards_eV": {"r²SCAN+rVV10": -0.29, "PBEsol": -0.3, "LDA": -0.3, "RPBE": -0.29, "TASK": -0.27, "the_methods_agree_in_sign": "yes"}, "energy_polarised_upwards_less_downwards_J_per_m2": {"r²SCAN+rVV10": 2.12, "PBEsol": 2.04, "LDA": 2.04, "RPBE": 2.24, "the_methods_agree_in_sign": "yes", "PBEsol_on_a_finer_k-mesh": 2.04, "r²SCAN+rVV10_with_spin": 2.14}, "r²SCAN+rVV10_voltage_on_the_top_electrode_that_would_make_both_equally_stable_to_first_order_V": -0.98}, "polarised_upwards": {"outcome": "It stays polar, with 95% of the bulk's polarisation across its middle.", "between_the_outermost_cation_planes_A": 17.32, "barriers_at_the_bottom_and_top_eV": {"HSE06's edges on r²SCAN+rVV10's line-up": {"for_electrons": [2.07, 1.36], "for_holes": [1.95, 2.66]}, "r²SCAN+rVV10": {"for_electrons": [1.73, 1.02], "for_holes": [1.37, 2.09]}, "PBEsol": {"for_electrons": [1.43, 0.74], "for_holes": [1.19, 1.88]}, "LDA": {"for_electrons": [1.39, 0.68], "for_holes": [1.18, 1.89]}, "RPBE": {"for_electrons": [1.53, 0.87], "for_holes": [1.24, 1.89]}, "TASK": {"for_electrons": [2.21, 1.41], "for_holes": [1.54, 2.34]}, "PBEsol_on_a_finer_k-mesh": {"for_electrons": [1.42, 0.75], "for_holes": [1.2, 1.87]}}, "upward_field_in_the_film_MV_per_cm": {"r²SCAN+rVV10": -4.1, "PBEsol": -4.0, "LDA": -4.1, "RPBE": -3.8, "TASK": -4.6}, "r²SCAN+rVV10_in_the_middle": {"upward_polarisation_of_its_structure_at_no_field_uC_per_cm2": 101.4, "upward_displacement_field_uC_per_cm2": 99.4, "strain_across_the_film_percent": -0.4}, "r²SCAN+rVV10_cation_planes_from_the_bottom": {"height_A": [0.0, 2.5, 4.97, 7.43, 9.9, 12.37, 14.83, 17.32], "cations'_offset_above_their_layer's_anions_A": [0.41, 0.48, 0.48, 0.48, 0.48, 0.48, 0.47, 0.51], "that_offset_in_the_bulk_A": [0.5, 0.5, 0.5, 0.5, 0.5, 0.5, 0.5, 0.5], "states_at_the_Fermi_level_per_eV_and_cation": [0.023, 0.004, 0.00044, 0.0001, 0.00011, 0.00057, 0.0054, 0.039], "cations'_mean_Bader_charge_e": [2.23, 2.23, 2.23, 2.23, 2.23, 2.23, 2.23, 2.07]}, "r²SCAN+rVV10_interfaces": {"bottom": {"outermost_cations_to_the_electrode's_first_plane_A": 2.56, "that_plane's_buckling_A": 0.41, "outermost_non-metals'_heights_beyond_those_cations_A": {"N": [0.27, 0.48, 0.48]}, "contacts_from_the_film_to_the_electrode": [{"pair": "N–Pt", "per_nm2": 10.9, "shortest_and_mean_A": [2.09, 2.13]}, {"pair": "Sc–Pt", "per_nm2": 14.5, "shortest_and_mean_A": [2.66, 3.3]}, {"pair": "Al–Pt", "per_nm2": 21.7, "shortest_and_mean_A": [3.0, 3.04]}], "Bader_charge_of_the_electrode's_nearer_half_e_per_nm2": 0.51, "outermost_non-metals'_mean_Bader_charges_e": {"N": -1.83}, "search": "PET-MAD relaxed 192 structures, and DFT tried 4. In J/m² over the chosen one they had 0.00, 0.01, 0.24, 0.23 in r²SCAN+rVV10, roughly, and 0.00, 0.07, 0.19, 0.21 on PET-MAD."}, "top": {"outermost_cations_to_the_electrode's_first_plane_A": 2.73, "that_plane's_buckling_A": 0.03, "outermost_non-metals'_heights_beyond_those_cations_A": {"N": [-0.52, -0.52, -0.5]}, "contacts_from_the_film_to_the_electrode": [{"pair": "Al–Al", "per_nm2": 3.6, "shortest_and_mean_A": [2.77, 2.77]}, {"pair": "Sc–Al", "per_nm2": 10.9, "shortest_and_mean_A": [3.13, 3.15]}], "Bader_charge_of_the_electrode's_nearer_half_e_per_nm2": -2.66, "outermost_non-metals'_mean_Bader_charges_e": {"N": -2.24}, "search": "PET-MAD relaxed 192 structures, and DFT tried 2. In J/m² over the chosen one they had 0.01, 0.00 in r²SCAN+rVV10, roughly, and -0.04, 0.00 on PET-MAD."}}, "r²SCAN+rVV10_structure": {"formula": "N24Sc8Al36Pt20", "cell_A": [[5.636, 0.0, 0.0], [-2.818, 4.905, 0.0], [-2.38, 0.72, 42.927]], "atoms_x_y_z_A": "Pt 2.78 3.29 -11.66; Pt -0.04 3.29 -11.66; Pt 1.37 0.83 -11.66; Pt 4.19 0.83 -11.66; Pt -1.42 2.49 -9.31; Pt -0.01 0.04 -9.31; Pt 2.80 0.03 -9.31; Pt 1.40 2.49 -9.31; Pt 1.38 4.11 -7.07; Pt 2.79 1.66 -7.07; Pt -1.43 4.12 -7.06; Pt -0.03 1.67 -7.05; Pt 4.13 0.81 -4.86; Pt 2.83 3.23 -4.85; Pt 1.40 0.89 -4.83; Pt -0.03 3.30 -4.78; Pt 2.77 4.90 -2.82; Pt 4.28 2.31 -2.51; Pt 1.46 2.57 -2.50; Pt -0.22 4.87 -2.41; N 4.56 1.83 -0.48; N 1.74 3.04 -0.48; N -0.73 4.89 -0.27; Sc 2.76 4.89 -0.17; Al 2.82 1.65 0.08; Al 0.00 3.21 0.09; N 0.08 3.10 1.97; N 2.89 1.76 1.97; N 2.66 4.88 2.10; Sc -0.90 4.88 2.42; Al 4.68 1.65 2.53; Al 1.86 3.21 2.53; N 4.60 1.75 4.42; N 1.78 3.11 4.42; N -0.81 4.88 4.62; Sc 2.74 4.88 4.91; Al 0.00 3.20 5.00; Al 2.82 1.66 5.00; N 0.08 3.10 6.89; N 2.90 1.76 6.89; N 2.66 4.88 7.10; Sc -0.88 4.88 7.36; Al 4.67 1.66 7.47; Al 1.86 3.20 7.47; N 4.60 1.76 9.35; N 1.78 3.10 9.35; N -0.81 4.88 9.57; Sc 2.74 4.88 9.84; Al 0.00 3.20 9.94; Al 2.82 1.66 9.94; N 0.08 3.09 11.82; N 2.90 1.77 11.82; N 2.66 4.88 12.05; Sc -0.87 4.88 12.28; Al 4.67 1.67 12.42; Al 1.85 3.19 12.42; N 4.59 1.78 14.30; N 1.77 3.08 14.31; N -0.78 4.88 14.46; Sc 2.76 4.89 14.69; Al -0.01 3.21 14.89; Al 2.82 1.64 14.89; N 0.05 3.10 16.80; N 2.88 1.75 16.80; N 2.64 4.89 16.82; Al 1.86 3.24 17.29; Al 4.68 1.61 17.32; Sc -0.96 4.88 17.35; Al -1.04 3.21 20.03; Al 0.41 0.78 20.03; Al 3.24 0.73 20.06; Al 1.81 3.21 20.06; Al 0.42 2.39 22.36; Al 3.25 2.39 22.36; Al 1.84 4.85 22.37; Al -0.98 4.84 22.39; Al 1.83 1.57 24.71; Al 0.43 4.02 24.71; Al 3.24 4.01 24.72; Al 4.64 1.56 24.72; Al -1.00 3.19 27.05; Al 0.42 0.74 27.05; Al 3.23 0.74 27.05; Al 1.82 3.19 27.06; Al -1.00 4.83 29.33; Al 0.41 2.38 29.34; Al 3.23 2.37 29.34; Al 1.82 4.83 29.34"}}, "polarised_downwards": {"outcome": "It stays polar, with 106% of the bulk's polarisation across its middle.", "between_the_outermost_cation_planes_A": 17.56, "barriers_at_the_bottom_and_top_eV": {"HSE06's edges on r²SCAN+rVV10's line-up": {"for_electrons": [2.6, 1.41], "for_holes": [1.78, 2.97]}, "r²SCAN+rVV10": {"for_electrons": [2.26, 1.07], "for_holes": [1.2, 2.39]}, "PBEsol": {"for_electrons": [1.93, 0.83], "for_holes": [1.05, 2.14]}, "LDA": {"for_electrons": [1.88, 0.79], "for_holes": [1.05, 2.14]}, "RPBE": {"for_electrons": [2.03, 0.95], "for_holes": [1.09, 2.17]}, "TASK": {"for_electrons": [2.75, 1.41], "for_holes": [1.35, 2.7]}, "PBEsol_on_a_finer_k-mesh": {"for_electrons": [1.93, 0.85], "for_holes": [1.05, 2.13]}, "r²SCAN+rVV10_with_spin": {"for_electrons": [2.26, 1.08], "for_holes": [1.21, 2.39]}}, "upward_field_in_the_film_MV_per_cm": {"r²SCAN+rVV10": -6.8, "PBEsol": -6.3, "LDA": -6.2, "RPBE": -6.1, "TASK": -7.7}, "r²SCAN+rVV10_in_the_middle": {"upward_polarisation_of_its_structure_at_no_field_uC_per_cm2": -113.0, "upward_displacement_field_uC_per_cm2": -116.4, "strain_across_the_film_percent": 0.7}, "r²SCAN+rVV10_cation_planes_from_the_bottom": {"height_A": [0.0, 2.55, 5.05, 7.54, 10.04, 12.54, 15.05, 17.56], "cations'_offset_above_their_layer's_anions_A": [-0.59, -0.54, -0.54, -0.54, -0.54, -0.55, -0.54, -0.52], "that_offset_in_the_bulk_A": [-0.5, -0.5, -0.5, -0.5, -0.5, -0.5, -0.5, -0.5], "states_at_the_Fermi_level_per_eV_and_cation": [0.019, 0.0093, 0.00067, 0.00025, 7.4e-05, 0.0004, 0.0026, 0.023], "cations'_mean_Bader_charge_e": [2.18, 2.22, 2.22, 2.23, 2.22, 2.22, 2.23, 2.22]}, "r²SCAN+rVV10_interfaces": {"bottom": {"outermost_cations_to_the_electrode's_first_plane_A": 2.41, "that_plane's_buckling_A": 0.09, "outermost_non-metals'_heights_beyond_those_cations_A": {"N": [-0.64, -0.64, -0.49]}, "contacts_from_the_film_to_the_electrode": [{"pair": "Al–Pt", "per_nm2": 10.9, "shortest_and_mean_A": [2.51, 2.71]}, {"pair": "Sc–Pt", "per_nm2": 14.5, "shortest_and_mean_A": [2.69, 3.11]}], "Bader_charge_of_the_electrode's_nearer_half_e_per_nm2": -5.38, "outermost_non-metals'_mean_Bader_charges_e": {"N": -2.18}, "search": "PET-MAD relaxed 192 structures, and DFT tried 4. In J/m² over the chosen one they had 0.00, 0.02, 0.01, 0.26 in r²SCAN+rVV10, roughly, and 0.00, 0.01, 0.03, 0.30 on PET-MAD."}, "top": {"outermost_cations_to_the_electrode's_first_plane_A": 2.6, "that_plane's_buckling_A": 0.84, "outermost_non-metals'_heights_beyond_those_cations_A": {"N": [0.38, 0.59, 0.59]}, "contacts_from_the_film_to_the_electrode": [{"pair": "N–Al", "per_nm2": 10.9, "shortest_and_mean_A": [1.92, 1.93]}, {"pair": "Sc–Al", "per_nm2": 14.5, "shortest_and_mean_A": [2.96, 3.26]}], "Bader_charge_of_the_electrode's_nearer_half_e_per_nm2": 6.0, "outermost_non-metals'_mean_Bader_charges_e": {"N": -2.28}, "search": "PET-MAD relaxed 192 structures, and DFT tried 4. In J/m² over the chosen one they had 0.00, 0.16, 0.41, 0.45 in r²SCAN+rVV10, roughly, and 0.00, 0.07, 0.30, 0.31 on PET-MAD."}}, "r²SCAN+rVV10_structure": {"formula": "N24Sc8Al36Pt20", "cell_A": [[5.636, 0.0, 0.0], [-2.818, 4.905, 0.0], [1.618, 2.585, 43.0]], "atoms_x_y_z_A": "Pt 3.98 0.69 -11.52; Pt -0.24 3.14 -11.52; Pt 1.17 0.70 -11.51; Pt 2.58 3.15 -11.51; Pt 1.17 2.34 -9.18; Pt 2.58 4.79 -9.17; Pt 3.99 2.34 -9.17; Pt -0.23 4.80 -9.17; Pt -1.64 3.98 -6.95; Pt 1.18 3.97 -6.94; Pt -0.24 1.52 -6.94; Pt 2.59 1.53 -6.92; Pt 1.17 0.71 -4.72; Pt -0.23 3.15 -4.71; Pt 4.00 0.70 -4.69; Pt 2.59 3.16 -4.69; Pt -0.24 4.78 -2.46; Pt 1.18 2.32 -2.40; Pt 2.60 4.77 -2.39; Pt 4.01 2.34 -2.37; Sc 3.72 0.01 -0.03; Al -1.85 3.24 0.00; Al 0.96 1.68 0.02; N 0.17 0.01 0.49; N 2.75 1.78 0.64; N -0.06 3.15 0.64; Al 2.82 1.68 2.52; Al 0.00 3.24 2.52; Sc 0.06 0.01 2.61; N 3.62 0.01 2.99; N -1.78 3.13 3.14; N 1.04 1.79 3.14; Al -1.85 3.23 5.01; Al 0.97 1.69 5.01; Sc 3.70 0.01 5.11; N 0.16 0.01 5.46; N 2.74 1.79 5.64; N -0.08 3.12 5.64; Al 2.82 1.69 7.51; Al 0.00 3.23 7.51; Sc 0.08 0.01 7.60; N 3.62 0.01 7.95; N -1.77 3.13 8.14; N 1.05 1.80 8.14; Al -1.85 3.23 10.01; Al 0.97 1.70 10.01; Sc 3.69 0.01 10.08; N 0.15 0.01 10.43; N 2.74 1.79 10.65; N -0.08 3.13 10.65; Al 2.82 1.69 12.53; Al 0.00 3.23 12.53; Sc 0.08 0.01 12.55; N 3.64 0.01 12.96; N -1.78 3.15 13.14; N 1.03 1.77 13.14; Al -1.85 3.25 15.02; Al 0.97 1.67 15.02; Sc 3.74 0.01 15.10; N 0.17 0.01 15.56; N 2.76 1.79 15.60; N -0.06 3.13 15.61; Al 2.82 1.69 17.46; Al 0.00 3.23 17.47; Sc 0.07 0.01 17.75; N 3.53 0.01 17.94; N -1.73 3.05 18.15; N 1.09 1.86 18.15; Al 0.36 4.88 19.87; Al -1.46 2.77 20.02; Al 1.25 2.26 20.02; Al 5.62 0.02 20.71; Al 2.82 1.65 22.30; Al 0.02 1.72 22.67; Al -1.38 4.06 22.69; Al 1.34 4.10 22.70; Al 2.81 3.26 24.92; Al 1.42 0.85 24.93; Al 4.21 0.85 24.93; Al -0.01 3.29 25.04; Al 5.62 0.01 27.25; Al 4.20 2.47 27.29; Al 1.40 2.46 27.29; Al 2.80 0.03 27.30; Al -0.03 1.64 29.55; Al 1.38 4.10 29.55; Al -1.44 4.10 29.55; Al 2.79 1.65 29.56"}}, "notes_on_the_results": {"doubts": ["With the film polarised downwards, the top electrode's plane 1, counted from the film, rearranged, with atoms 0.4 Å (rms) from its crystal's sites."]}, "run_times": ["r²SCAN+rVV10 relaxation of the film's bulk crystal in VASP (12 atoms): 1,844 s on 32 vCPUs (AMD EPYC).", "r²SCAN+rVV10, PBEsol, LDA, RPBE, TASK band edges of the film's bulk crystal in VASP (12 atoms): 82 s on 32 vCPUs (Intel Xeon).", "HSE06 band edges of the film's bulk crystal in VASP (12 atoms): 927 s on 32 vCPUs (AMD EPYC).", "r²SCAN+rVV10 Berry phases and PBEsol optical permittivity of the film's bulk crystal in VASP (12 atoms): 672 s on 32 vCPUs (AMD EPYC).", "r²SCAN+rVV10 relaxation of an electrode's bulk crystal in VASP, 2 runs (4 atoms): 194 to 309 s each on 16 vCPUs (AMD EPYC).", "search for an interface's structure with the learned potential PET-MAD, 4 runs (44 atoms): 204 to 263 s each on 32 vCPUs (AMD EPYC, Intel Xeon).", "first relaxation of a capacitor with the learned potential PET-MAD, 14 runs (56 to 88 atoms): 13 to 33 s each on 8 vCPUs (AMD EPYC, Intel Xeon).", "r²SCAN+rVV10 relaxation of a capacitor in VASP, with steps from PET-MAD, 14 runs (56 to 88 atoms): 546 to 2,321 s each on 32 vCPUs (AMD EPYC, Intel Xeon).", "search for the contact between two electrodes with the learned potential PET-MAD (40 atoms): 34 s on 32 vCPUs (Intel Xeon).", "r²SCAN+rVV10 single point of a capacitor in VASP, with Bader charges by critic2, 2 runs (88 atoms): 726 to 978 s each on 32 vCPUs (AMD EPYC, Intel Xeon).", "PBEsol, LDA, RPBE single points of a capacitor in VASP, 2 runs (88 atoms): 678 to 1,144 s each on 32 vCPUs (AMD EPYC, Intel Xeon).", "PBEsol single point of a capacitor in VASP, 2 runs (88 atoms): 642 to 669 s each on 32 vCPUs (AMD EPYC, Intel Xeon).", "r²SCAN+rVV10 single point of a capacitor with spin in VASP, 2 runs (88 atoms): 2,159 to 2,214 s each on 32 vCPUs (AMD EPYC, Intel Xeon).", "TASK single point of a capacitor in VASP, 2 runs (88 atoms): 763 to 895 s each on 32 vCPUs (AMD EPYC).", "r²SCAN+rVV10 band edges and Berry phase of a crystal that repeats the film's middle in VASP, 2 runs (12 atoms): 66 to 226 s each on 32 vCPUs (AMD EPYC)."]}